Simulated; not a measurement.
{"material": "amorphous Zr₀.₆Al₀.₄O₁.₈ on 4H-SiC", "family": "amorphous insulators on GaN and silicon carbide", "design": {"channel": "4H-SiC", "host": "Zr", "guest": "Al", "share": 0.4, "nitrogen": 0}, "what": "one periodic stack of amorphous Zr₀.₆Al₀.₄O₁.₈ and 4H-SiC(0001), with two interfaces", "formula": "Al14Zr21C120H24O75Si120", "method": "Quenched from the melt with the learned potential PET-MAD, and partly relaxed in r²SCAN with the channel's inner planes held. The barriers use this stack's line-up, HSE06 edges for the channel, and dielectric-dependent PBE0 edges for the vibrating glass. The channel is two mirrored halves, whose backs are capped with hydrogen and face each other across a gap.", "check_against_measurements": {"summary": "Barriers for holes were compared with 18 photoemission values from three groups, mostly of simple oxides on GaN. A change of insulator within one group's values was 0.63 eV off, against 1.03 eV for predicting no change, but among the metal oxides alone it was hardly better than predicting no change. Barriers for electrons failed the same check (1.6 eV off, no better than no change), and oxynitrides, the interface's own dipole and the other properties are unchecked.", "properties": {"barrier for holes": {"bar": "missed, with an error in a change of 0.63 eV, where 0.5 was allowed and predicting no change gives 1.03", "least_change_taken_as_resolved": "0.65 eV"}}, "failed": {"barrier for electrons": "an error in a change of 1.63 eV, against a bar of 0.50 and 1.60 for predicting no change"}}, "known_limit": "Against 12 measured cases on GaN and SiC, ten of this method's conduction edges were within about 0.8 eV, as often high as low. MgO's was about 3 eV too low, and that of an oxide of Al and Ti 1.5 eV too high. So a change in the barrier for electrons between insulators was no better than predicting none.", "caveats": ["By our own rule, a cell is partly crystallised if its cations' strongest Bragg peak is over half a perfect crystal's. Glassy ones have 0.15 to 0.4 of it, and some lie between.", "The hybrid's gaps of these glasses can miss those of real films by about 2 eV either way. Silica's is 9.9 eV against a measured 8.9 (Afanas'ev and Stesmans, 2000), and MgO's barriers on GaN are 2.3 eV for holes and 0.1 for electrons, against a measured 1.2 and 2.8 (Supardan and colleagues, 2019)."], "quench_ps": 14.1, "partly_crystallised": false, "strongest_bragg_peak_of_the_cations": 0.453, "barriers_ev": {"electrons": 0.509, "holes": 2.433}, "r2scan_gap_at_one_k_point_ev": 2.183, "largest_force_left_ev_angstrom": 0.094, "structure_from_learned_potential": {"lattice_angstrom": [[9.228, 5.328, 0.0], [-9.228, 5.328, 0.0], [0.0, 0.0, 43.716]], "sites_fractional": [["Si", 0.9966, 0.5009, 0.6269], ["Si", 0.1711, 0.8386, 0.6269], ["Si", 0.0032, 0.0023, 0.6269], ["Si", 0.1644, 0.3338, 0.6255], ["Si", 0.3297, 0.666, 0.6273], ["Si", 0.3325, 0.1715, 0.6265], ["Si", 0.4982, 0.5023, 0.6268], ["Si", 0.6659, 0.8338, 0.6285], ["Si", 0.5012, 0.0035, 0.6265], ["Si", 0.6615, 0.3346, 0.6262], ["Si", 0.8355, 0.67, 0.6275], ["Si", 0.8305, 0.1674, 0.626], ["C", 0.165, 0.6687, 0.613], ["C", 0.3347, 0.0047, 0.6125], ["C", 0.1659, 0.1682, 0.6118], ["C", 0.3321, 0.5013, 0.6123], ["C", 0.4993, 0.834, 0.6136], ["C", 0.4974, 0.3361, 0.6119], ["C", 0.6672, 0.6683, 0.6134], ["C", 0.8334, 0.9998, 0.6134], ["C", 0.6654, 0.1696, 0.6119], ["C", 0.8307, 0.5015, 0.6126], ["C", 0.0017, 0.8351, 0.6129], ["C", 0.9985, 0.3351, 0.6124], ["Si", 0.1663, 0.6671, 0.5696], ["Si", 0.3335, 0.0009, 0.5693], ["Si", 0.1665, 0.1667, 0.569], ["Si", 0.3333, 0.5002, 0.5692], ["Si", 0.4999, 0.8332, 0.5698], ["Si", 0.4994, 0.3338, 0.569], ["Si", 0.6668, 0.6669, 0.5697], ["Si", 0.8331, 0.9995, 0.5697], ["Si", 0.6663, 0.1672, 0.5691], ["Si", 0.8327, 0.5003, 0.5694], ["Si", 0.0002, 0.8334, 0.5695], ["Si", 0.9996, 0.3337, 0.5692], ["C", 0.1667, 0.5, 0.555], ["C", 0.3333, 0.8333, 0.555], ["C", 0.1667, 1.0, 0.555], ["C", 0.3333, 0.3333, 0.555], ["C", 0.5, 0.6667, 0.555], ["C", 0.5, 0.1667, 0.555], ["C", 0.6667, 0.5, 0.555], ["C", 0.8333, 0.8333, 0.555], ["C", 0.6667, 1.0, 0.555], ["C", 0.8333, 0.3333, 0.555], ["C", 0.0, 0.6667, 0.555], ["C", 0.0, 0.1667, 0.555], ["Si", 0.1667, 0.5, 0.5117], ["Si", 0.3333, 0.8333, 0.5117], ["Si", 0.1667, 1.0, 0.5117], ["Si", 0.3333, 0.3333, 0.5117], ["Si", 0.5, 0.6667, 0.5117], ["Si", 0.5, 0.1667, 0.5117], ["Si", 0.6667, 0.5, 0.5117], ["Si", 0.8333, 0.8333, 0.5117], ["Si", 0.6667, 1.0, 0.5117], ["Si", 0.8333, 0.3333, 0.5117], ["Si", 0.0, 0.6667, 0.5117], ["Si", 0.0, 0.1667, 0.5117], ["C", 0.1667, 0.6667, 0.4972], ["C", 0.3333, 0.0, 0.4972], ["C", 0.1667, 0.1667, 0.4972], ["C", 0.3333, 0.5, 0.4972], ["C", 0.5, 0.8333, 0.4972], ["C", 0.5, 0.3333, 0.4972], ["C", 0.6667, 0.6667, 0.4972], ["C", 0.8333, 0.0, 0.4972], ["C", 0.6667, 0.1667, 0.4972], ["C", 0.8333, 0.5, 0.4972], ["C", 0.0, 0.8333, 0.4972], ["C", 0.0, 0.3333, 0.4972], ["Si", 0.1667, 0.6667, 0.4541], ["Si", 0.3333, 0.0, 0.4541], ["Si", 0.1667, 0.1667, 0.4541], ["Si", 0.3333, 0.5, 0.4541], ["Si", 0.5, 0.8333, 0.4541], ["Si", 0.5, 0.3333, 0.4541], ["Si", 0.6667, 0.6667, 0.4541], ["Si", 0.8333, 0.0, 0.4541], ["Si", 0.6667, 0.1667, 0.4541], ["Si", 0.8333, 0.5, 0.4541], ["Si", 0.0, 0.8333, 0.4541], ["Si", 0.0, 0.3333, 0.4541], ["C", 1.0, 0.5, 0.4398], ["C", 0.1667, 0.8333, 0.4398], ["C", 0.0, 0.0, 0.4398], ["C", 0.1667, 0.3333, 0.4398], ["C", 0.3333, 0.6667, 0.4398], ["C", 0.3333, 0.1667, 0.4398], ["C", 0.5, 0.5, 0.4398], ["C", 0.6667, 0.8333, 0.4398], ["C", 0.5, 1.0, 0.4398], ["C", 0.6667, 0.3333, 0.4398], ["C", 0.8333, 0.6667, 0.4398], ["C", 0.8333, 0.1667, 0.4398], ["Si", 1.0, 0.5, 0.3965], ["Si", 0.1667, 0.8333, 0.3965], ["Si", 0.0, 0.0, 0.3965], ["Si", 0.1667, 0.3333, 0.3965], ["Si", 0.3333, 0.6667, 0.3965], ["Si", 0.3333, 0.1667, 0.3965], ["Si", 0.5, 0.5, 0.3965], ["Si", 0.6667, 0.8333, 0.3965], ["Si", 0.5, 1.0, 0.3965], ["Si", 0.6667, 0.3333, 0.3965], ["Si", 0.8333, 0.6667, 0.3965], ["Si", 0.8333, 0.1667, 0.3965], ["C", 0.1667, 0.6667, 0.3821], ["C", 0.3333, 0.0, 0.3821], ["C", 0.1667, 0.1667, 0.3821], ["C", 0.3333, 0.5, 0.3821], ["C", 0.5, 0.8333, 0.3821], ["C", 0.5, 0.3333, 0.3821], ["C", 0.6667, 0.6667, 0.3821], ["C", 0.8333, 0.0, 0.3821], ["C", 0.6667, 0.1667, 0.3821], ["C", 0.8333, 0.5, 0.3821], ["C", 0.0, 0.8333, 0.3821], ["C", 0.0, 0.3333, 0.3821], ["H", 0.1667, 0.6667, 0.3576], ["H", 0.3333, 0.0, 0.3576], ["H", 0.1667, 0.1667, 0.3576], ["H", 0.3333, 0.5, 0.3576], ["H", 0.5, 0.8333, 0.3576], ["H", 0.5, 0.3333, 0.3576], ["H", 0.6667, 0.6667, 0.3576], ["H", 0.8333, 0.0, 0.3576], ["H", 0.6667, 0.1667, 0.3576], ["H", 0.8333, 0.5, 0.3576], ["H", 0.0, 0.8333, 0.3576], ["H", 0.0, 0.3333, 0.3576], ["Si", 0.9998, 0.5022, 0.9995], ["Si", 0.1664, 0.835, 0.9993], ["Si", 0.0006, 0.0027, 0.9999], ["Si", 0.1663, 0.335, 0.9998], ["Si", 0.3297, 0.6669, 0.9987], ["Si", 0.333, 0.1681, 0.0008], ["Si", 0.496, 0.5054, 0.9986], ["Si", 0.675, 0.8357, 0.9979], ["Si", 0.5017, 0.0011, 0.0007], ["Si", 0.6622, 0.3328, 0.9999], ["Si", 0.8278, 0.6616, 0.9987], ["Si", 0.8353, 0.1733, 0.9992], ["C", 0.1664, 0.6692, 0.0143], ["C", 0.3331, 0.0011, 0.0143], ["C", 0.1665, 0.1679, 0.0144], ["C", 0.3311, 0.502, 0.0139], ["C", 0.5022, 0.8322, 0.0123], ["C", 0.4974, 0.3377, 0.0138], ["C", 0.6649, 0.6666, 0.0139], ["C", 0.8348, 0.0046, 0.0136], ["C", 0.6672, 0.1687, 0.0146], ["C", 0.8315, 0.4985, 0.0138], ["C", 0.997, 0.8325, 0.0129], ["C", 0.0015, 0.3367, 0.0141], ["Si", 0.1668, 0.6671, 0.0573], ["Si", 0.3331, 1.0, 0.0576], ["Si", 0.1666, 0.1669, 0.0576], ["Si", 0.3331, 0.5005, 0.0573], ["Si", 0.5006, 0.8327, 0.0567], ["Si", 0.4996, 0.3346, 0.0573], ["Si", 0.6661, 0.6665, 0.0571], ["Si", 0.8332, 0.0007, 0.0571], ["Si", 0.6672, 0.1672, 0.0576], ["Si", 0.8331, 0.4997, 0.0572], ["Si", 0.9992, 0.8329, 0.0569], ["Si", 0.0003, 0.334, 0.0574], ["C", 0.1667, 0.5, 0.0719], ["C", 0.3333, 0.8333, 0.0719], ["C", 0.1667, 1.0, 0.0719], ["C", 0.3333, 0.3333, 0.0719], ["C", 0.5, 0.6667, 0.0719], ["C", 0.5, 0.1667, 0.0719], ["C", 0.6667, 0.5, 0.0719], ["C", 0.8333, 0.8333, 0.0719], ["C", 0.6667, 1.0, 0.0719], ["C", 0.8333, 0.3333, 0.0719], ["C", 0.0, 0.6667, 0.0719], ["C", 0.0, 0.1667, 0.0719], ["Si", 0.1667, 0.5, 0.1152], ["Si", 0.3333, 0.8333, 0.1152], ["Si", 0.1667, 1.0, 0.1152], ["Si", 0.3333, 0.3333, 0.1152], ["Si", 0.5, 0.6667, 0.1152], ["Si", 0.5, 0.1667, 0.1152], ["Si", 0.6667, 0.5, 0.1152], ["Si", 0.8333, 0.8333, 0.1152], ["Si", 0.6667, 1.0, 0.1152], ["Si", 0.8333, 0.3333, 0.1152], ["Si", 0.0, 0.6667, 0.1152], ["Si", 0.0, 0.1667, 0.1152], ["C", 0.1667, 0.6667, 0.1296], ["C", 0.3333, 0.0, 0.1296], ["C", 0.1667, 0.1667, 0.1296], ["C", 0.3333, 0.5, 0.1296], ["C", 0.5, 0.8333, 0.1296], ["C", 0.5, 0.3333, 0.1296], ["C", 0.6667, 0.6667, 0.1296], ["C", 0.8333, 0.0, 0.1296], ["C", 0.6667, 0.1667, 0.1296], ["C", 0.8333, 0.5, 0.1296], ["C", 0.0, 0.8333, 0.1296], ["C", 0.0, 0.3333, 0.1296], ["Si", 0.1667, 0.6667, 0.1728], ["Si", 0.3333, 0.0, 0.1728], ["Si", 0.1667, 0.1667, 0.1728], ["Si", 0.3333, 0.5, 0.1728], ["Si", 0.5, 0.8333, 0.1728], ["Si", 0.5, 0.3333, 0.1728], ["Si", 0.6667, 0.6667, 0.1728], ["Si", 0.8333, 0.0, 0.1728], ["Si", 0.6667, 0.1667, 0.1728], ["Si", 0.8333, 0.5, 0.1728], ["Si", 0.0, 0.8333, 0.1728], ["Si", 0.0, 0.3333, 0.1728], ["C", 1.0, 0.5, 0.1871], ["C", 0.1667, 0.8333, 0.1871], ["C", 0.0, 0.0, 0.1871], ["C", 0.1667, 0.3333, 0.1871], ["C", 0.3333, 0.6667, 0.1871], ["C", 0.3333, 0.1667, 0.1871], ["C", 0.5, 0.5, 0.1871], ["C", 0.6667, 0.8333, 0.1871], ["C", 0.5, 1.0, 0.1871], ["C", 0.6667, 0.3333, 0.1871], ["C", 0.8333, 0.6667, 0.1871], ["C", 0.8333, 0.1667, 0.1871], ["Si", 1.0, 0.5, 0.2304], ["Si", 0.1667, 0.8333, 0.2304], ["Si", 0.0, 0.0, 0.2304], ["Si", 0.1667, 0.3333, 0.2304], ["Si", 0.3333, 0.6667, 0.2304], ["Si", 0.3333, 0.1667, 0.2304], ["Si", 0.5, 0.5, 0.2304], ["Si", 0.6667, 0.8333, 0.2304], ["Si", 0.5, 1.0, 0.2304], ["Si", 0.6667, 0.3333, 0.2304], ["Si", 0.8333, 0.6667, 0.2304], ["Si", 0.8333, 0.1667, 0.2304], ["C", 0.1667, 0.6667, 0.2448], ["C", 0.3333, 0.0, 0.2448], ["C", 0.1667, 0.1667, 0.2448], ["C", 0.3333, 0.5, 0.2448], ["C", 0.5, 0.8333, 0.2448], ["C", 0.5, 0.3333, 0.2448], ["C", 0.6667, 0.6667, 0.2448], ["C", 0.8333, 0.0, 0.2448], ["C", 0.6667, 0.1667, 0.2448], ["C", 0.8333, 0.5, 0.2448], ["C", 0.0, 0.8333, 0.2448], ["C", 0.0, 0.3333, 0.2448], ["H", 0.1667, 0.6667, 0.2693], ["H", 0.3333, 0.0, 0.2693], ["H", 0.1667, 0.1667, 0.2693], ["H", 0.3333, 0.5, 0.2693], ["H", 0.5, 0.8333, 0.2693], ["H", 0.5, 0.3333, 0.2693], ["H", 0.6667, 0.6667, 0.2693], ["H", 0.8333, 0.0, 0.2693], ["H", 0.6667, 0.1667, 0.2693], ["H", 0.8333, 0.5, 0.2693], ["H", 0.0, 0.8333, 0.2693], ["H", 0.0, 0.3333, 0.2693], ["O", 0.9407, 0.9411, 0.8527], ["O", 0.4524, 0.9548, 0.905], ["Al", 0.569, 0.4266, 0.7963], ["Zr", 0.959, 0.779, 0.8752], ["O", 0.4043, 0.9161, 0.784], ["Al", 0.3294, 0.9807, 0.883], ["O", 0.1748, 0.3329, 0.9621], ["Zr", 0.3256, 0.2277, 0.7552], ["O", 0.302, 0.3303, 0.7112], ["O", 0.3339, 0.4584, 0.8493], ["O", 0.9179, 0.2859, 0.8908], ["Zr", 0.3989, 0.0065, 0.7018], ["O", 0.1165, 0.5013, 0.7267], ["O", 0.8143, 0.1602, 0.6626], ["O", 0.1396, 0.05, 0.7182], ["O", 0.0049, 0.5116, 0.962], ["O", 0.3337, 0.1877, 0.6645], ["O", 0.5071, 0.2523, 0.7795], ["O", 0.3122, 0.6543, 0.961], ["Zr", 0.2166, 0.5431, 0.8627], ["O", 0.018, 0.5082, 0.8499], ["O", 0.3223, 0.718, 0.8389], ["O", 0.3109, 0.3868, 0.9097], ["O", 0.9801, 0.4949, 0.6641], ["O", 0.8298, 0.8016, 0.9088], ["Al", 0.1427, 0.1767, 0.6884], ["O", 0.2296, 0.5914, 0.907], ["Al", 0.8558, 0.2515, 0.8094], ["Al", 0.3886, 0.7574, 0.8024], ["Zr", 0.3996, 0.3369, 0.8694], ["O", 0.5359, 0.3537, 0.8336], ["O", 0.3448, 0.1449, 0.9018], ["O", 0.8481, 0.6787, 0.6657], ["Al", 0.5721, 0.8844, 0.8988], ["O", 0.4405, 0.6315, 0.7196], ["O", 0.7744, 0.0222, 0.7481], ["O", 0.7102, 0.8364, 0.9612], ["Zr", 0.6401, 0.6784, 0.6996], ["Zr", 0.5406, 0.1587, 0.8179], ["O", 0.6818, 0.2445, 0.9096], ["O", 0.4441, 0.1986, 0.7178], ["O", 0.1669, 0.8308, 0.9617], ["Zr", 0.8067, 0.414, 0.8796], ["O", 0.6845, 0.119, 0.7924], ["Al", 0.4765, 0.3406, 0.6889], ["Al", 0.1101, 0.5373, 0.7651], ["O", 0.8248, 0.5907, 0.8524], ["O", 0.6625, 0.8213, 0.666], ["Zr", 0.4989, 0.1522, 0.9361], ["O", 0.5201, 0.6999, 0.9116], ["Al", 0.2332, 0.8755, 0.7681], ["Zr", 0.1898, 0.1946, 0.9328], ["Zr", 0.9692, 0.0426, 0.7465], ["O", 0.7902, 0.3063, 0.7187], ["Zr", 0.8357, 0.6963, 0.7566], ["Zr", 0.2507, 0.4986, 0.6976], ["Al", 0.6, 0.9694, 0.7663], ["O", 0.8461, 0.1893, 0.9622], ["Zr", 0.7734, 0.1263, 0.7066], ["O", 0.2915, 0.6032, 0.7774], ["Al", 0.3577, 0.5603, 0.9324], ["O", 0.5504, 0.9953, 0.7266], ["O", 0.6488, 0.6746, 0.7486], ["O", 0.9428, 0.1649, 0.826], ["O", 0.1851, 0.8561, 0.6648], ["O", 0.7593, 0.5438, 0.7903], ["O", 0.8059, 0.6397, 0.9617], ["O", 0.487, 0.5237, 0.9601], ["O", 0.9659, 0.4183, 0.7895], ["O", 0.5022, 0.0095, 0.9636], ["O", 0.1562, 0.8387, 0.8926], ["Al", 0.8129, 0.2018, 0.9243], ["O", 0.6408, 0.4886, 0.7086], ["O", 0.6449, 0.341, 0.6638], ["O", 0.8585, 0.8406, 0.7163], ["O", 0.0593, 0.8121, 0.8293], ["O", 0.5023, 0.0113, 0.6637], ["O", 0.9392, 0.6509, 0.7216], ["O", 0.4391, 0.4472, 0.7745], ["O", 0.2256, 0.8659, 0.7269], ["O", 0.5499, 0.7934, 0.7829], ["O", 0.6372, 0.318, 0.963], ["O", 0.1254, 0.188, 0.7739], ["O", 0.9868, 0.1722, 0.7095], ["Zr", 0.6647, 0.6162, 0.9287], ["Zr", 0.8685, 0.0754, 0.8688], ["O", 0.0297, 0.0105, 0.6644], ["O", 0.9333, 0.5909, 0.9055], ["O", 0.6608, 0.9439, 0.8625], ["O", 0.0899, 0.6941, 0.7765], ["O", 0.7468, 0.0137, 0.9159], ["Zr", 0.1185, 0.6693, 0.9327], ["Al", 0.4651, 0.6215, 0.7614], ["Al", 0.8596, 0.9502, 0.935], ["O", 0.0096, 0.0169, 0.9619], ["O", 0.7509, 0.2919, 0.8367], ["O", 0.0104, 0.0889, 0.9075], ["O", 0.4944, 0.4996, 0.665], ["O", 0.9365, 0.8832, 0.7784], ["Zr", 0.956, 0.5993, 0.8173], ["O", 0.4014, 0.0327, 0.8468], ["O", 0.6115, 0.4575, 0.8967], ["O", 0.2349, 0.168, 0.8437], ["Zr", 0.0867, 0.0346, 0.8167], ["Zr", 0.8235, 0.4722, 0.6938], ["Zr", 0.0395, 0.8441, 0.6966], ["O", 0.2327, 0.0306, 0.7807], ["O", 0.1624, 0.3262, 0.6632], ["O", 0.3313, 0.1656, 0.9623], ["O", 0.3112, 0.6463, 0.6642]]}, "structure_after_r2scan": {"lattice_angstrom": [[9.228, 5.328, 0.0], [-9.228, 5.328, 0.0], [0.0, 0.0, 43.716]], "sites_fractional": [["Si", 0.9968, 0.4995, 0.6271], ["Si", 0.1715, 0.8366, 0.6269], ["Si", 0.0035, 0.0005, 0.6271], ["Si", 0.1647, 0.3322, 0.6257], ["Si", 0.33, 0.6645, 0.6276], ["Si", 0.3318, 0.17, 0.6265], ["Si", 0.4984, 0.5008, 0.627], ["Si", 0.6662, 0.8326, 0.629], ["Si", 0.5012, 0.0018, 0.6265], ["Si", 0.6611, 0.3323, 0.6263], ["Si", 0.8352, 0.6682, 0.6278], ["Si", 0.8312, 0.1664, 0.6261], ["C", 0.1654, 0.6671, 0.6131], ["C", 0.3347, 0.0034, 0.6127], ["C", 0.1655, 0.1667, 0.6118], ["C", 0.3325, 0.5, 0.6126], ["C", 0.4994, 0.8326, 0.6138], ["C", 0.4975, 0.3346, 0.6121], ["C", 0.6672, 0.6672, 0.6137], ["C", 0.8337, 0.9985, 0.6137], ["C", 0.6657, 0.1681, 0.612], ["C", 0.8305, 0.4998, 0.6129], ["C", 0.0016, 0.8333, 0.6131], ["C", 0.9991, 0.3341, 0.6126], ["Si", 0.1663, 0.6666, 0.5696], ["Si", 0.3335, 0.0007, 0.5694], ["Si", 0.1664, 0.1665, 0.569], ["Si", 0.3333, 0.5, 0.5693], ["Si", 0.5, 0.8329, 0.5699], ["Si", 0.4994, 0.3335, 0.5691], ["Si", 0.6668, 0.6667, 0.5699], ["Si", 0.8332, 0.9992, 0.5699], ["Si", 0.6663, 0.167, 0.5691], ["Si", 0.8327, 0.5, 0.5695], ["Si", 0.0001, 0.833, 0.5696], ["Si", 0.9998, 0.3335, 0.5693], ["C", 0.1667, 0.5, 0.555], ["C", 0.3333, 0.8333, 0.555], ["C", 0.1667, 1.0, 0.555], ["C", 0.3333, 0.3333, 0.555], ["C", 0.5, 0.6667, 0.555], ["C", 0.5, 0.1667, 0.555], ["C", 0.6667, 0.5, 0.555], ["C", 0.8333, 0.8333, 0.555], ["C", 0.6667, 1.0, 0.555], ["C", 0.8333, 0.3333, 0.555], ["C", 0.0, 0.6667, 0.555], ["C", 0.0, 0.1667, 0.555], ["Si", 0.1667, 0.5, 0.5117], ["Si", 0.3333, 0.8333, 0.5117], ["Si", 0.1667, 1.0, 0.5117], ["Si", 0.3333, 0.3333, 0.5117], ["Si", 0.5, 0.6667, 0.5117], ["Si", 0.5, 0.1667, 0.5117], ["Si", 0.6667, 0.5, 0.5117], ["Si", 0.8333, 0.8333, 0.5117], ["Si", 0.6667, 1.0, 0.5117], ["Si", 0.8333, 0.3333, 0.5117], ["Si", 0.0, 0.6667, 0.5117], ["Si", 0.0, 0.1667, 0.5117], ["C", 0.1667, 0.6667, 0.4972], ["C", 0.3333, 0.0, 0.4972], ["C", 0.1667, 0.1667, 0.4972], ["C", 0.3333, 0.5, 0.4972], ["C", 0.5, 0.8333, 0.4972], ["C", 0.5, 0.3333, 0.4972], ["C", 0.6667, 0.6667, 0.4972], ["C", 0.8333, 0.0, 0.4972], ["C", 0.6667, 0.1667, 0.4972], ["C", 0.8333, 0.5, 0.4972], ["C", 0.0, 0.8333, 0.4972], ["C", 0.0, 0.3333, 0.4972], ["Si", 0.1667, 0.6667, 0.4541], ["Si", 0.3333, 0.0, 0.4541], ["Si", 0.1667, 0.1667, 0.4541], ["Si", 0.3333, 0.5, 0.4541], ["Si", 0.5, 0.8333, 0.4541], ["Si", 0.5, 0.3333, 0.4541], ["Si", 0.6667, 0.6667, 0.4541], ["Si", 0.8333, 0.0, 0.4541], ["Si", 0.6667, 0.1667, 0.4541], ["Si", 0.8333, 0.5, 0.4541], ["Si", 0.0, 0.8333, 0.4541], ["Si", 0.0, 0.3333, 0.4541], ["C", 1.0, 0.5, 0.4398], ["C", 0.1667, 0.8333, 0.4398], ["C", 0.0, 0.0, 0.4398], ["C", 0.1667, 0.3333, 0.4398], ["C", 0.3333, 0.6667, 0.4398], ["C", 0.3333, 0.1667, 0.4398], ["C", 0.5, 0.5, 0.4398], ["C", 0.6667, 0.8333, 0.4398], ["C", 0.5, 1.0, 0.4398], ["C", 0.6667, 0.3333, 0.4398], ["C", 0.8333, 0.6667, 0.4398], ["C", 0.8333, 0.1667, 0.4398], ["Si", 1.0, 0.5, 0.3965], ["Si", 0.1667, 0.8333, 0.3965], ["Si", 0.0, 0.0, 0.3965], ["Si", 0.1667, 0.3333, 0.3965], ["Si", 0.3333, 0.6667, 0.3965], ["Si", 0.3333, 0.1667, 0.3965], ["Si", 0.5, 0.5, 0.3965], ["Si", 0.6667, 0.8333, 0.3965], ["Si", 0.5, 1.0, 0.3965], ["Si", 0.6667, 0.3333, 0.3965], ["Si", 0.8333, 0.6667, 0.3965], ["Si", 0.8333, 0.1667, 0.3965], ["C", 0.1667, 0.6667, 0.3821], ["C", 0.3333, 0.0, 0.3821], ["C", 0.1667, 0.1667, 0.3821], ["C", 0.3333, 0.5, 0.3821], ["C", 0.5, 0.8333, 0.3821], ["C", 0.5, 0.3333, 0.3821], ["C", 0.6667, 0.6667, 0.3821], ["C", 0.8333, 0.0, 0.3821], ["C", 0.6667, 0.1667, 0.3821], ["C", 0.8333, 0.5, 0.3821], ["C", 0.0, 0.8333, 0.3821], ["C", 0.0, 0.3333, 0.3821], ["H", 0.1667, 0.6667, 0.3576], ["H", 0.3333, 0.0, 0.3576], ["H", 0.1667, 0.1667, 0.3576], ["H", 0.3333, 0.5, 0.3576], ["H", 0.5, 0.8333, 0.3576], ["H", 0.5, 0.3333, 0.3576], ["H", 0.6667, 0.6667, 0.3576], ["H", 0.8333, 0.0, 0.3576], ["H", 0.6667, 0.1667, 0.3576], ["H", 0.8333, 0.5, 0.3576], ["H", 0.0, 0.8333, 0.3576], ["H", 0.0, 0.3333, 0.3576], ["Si", 0.0002, 0.5001, 0.9999], ["Si", 0.1666, 0.8321, 0.9996], ["Si", 0.0008, 0.0004, 0.0002], ["Si", 0.1672, 0.3329, 0.9998], ["Si", 0.3305, 0.6646, 0.999], ["Si", 0.3333, 0.1657, 0.0011], ["Si", 0.497, 0.5029, 0.9993], ["Si", 0.6757, 0.8332, 0.9982], ["Si", 0.502, 0.9998, 0.0009], ["Si", 0.6628, 0.3314, 0.0001], ["Si", 0.8282, 0.6597, 0.9992], ["Si", 0.8353, 0.1705, 0.9995], ["C", 0.167, 0.6671, 0.0145], ["C", 0.3333, 0.9989, 0.0145], ["C", 0.1669, 0.166, 0.0144], ["C", 0.3317, 0.5, 0.0141], ["C", 0.5029, 0.831, 0.0122], ["C", 0.4979, 0.3356, 0.0141], ["C", 0.6655, 0.6647, 0.0142], ["C", 0.8351, 0.0025, 0.0138], ["C", 0.6677, 0.1672, 0.0146], ["C", 0.8321, 0.4969, 0.014], ["C", 0.9975, 0.8307, 0.013], ["C", 0.002, 0.3345, 0.014], ["Si", 0.1668, 0.6667, 0.0574], ["Si", 0.333, 0.9995, 0.0576], ["Si", 0.1666, 0.1666, 0.0576], ["Si", 0.333, 0.5, 0.0574], ["Si", 0.5008, 0.8324, 0.0567], ["Si", 0.4996, 0.3342, 0.0574], ["Si", 0.6662, 0.6661, 0.0573], ["Si", 0.8333, 0.0003, 0.0572], ["Si", 0.6673, 0.167, 0.0575], ["Si", 0.833, 0.4992, 0.0573], ["Si", 0.9992, 0.8324, 0.057], ["Si", 0.0005, 0.3336, 0.0573], ["C", 0.1667, 0.5, 0.0719], ["C", 0.3333, 0.8333, 0.0719], ["C", 0.1667, 1.0, 0.0719], ["C", 0.3333, 0.3333, 0.0719], ["C", 0.5, 0.6667, 0.0719], ["C", 0.5, 0.1667, 0.0719], ["C", 0.6667, 0.5, 0.0719], ["C", 0.8333, 0.8333, 0.0719], ["C", 0.6667, 1.0, 0.0719], ["C", 0.8333, 0.3333, 0.0719], ["C", 0.0, 0.6667, 0.0719], ["C", 0.0, 0.1667, 0.0719], ["Si", 0.1667, 0.5, 0.1152], ["Si", 0.3333, 0.8333, 0.1152], ["Si", 0.1667, 1.0, 0.1152], ["Si", 0.3333, 0.3333, 0.1152], ["Si", 0.5, 0.6667, 0.1152], ["Si", 0.5, 0.1667, 0.1152], ["Si", 0.6667, 0.5, 0.1152], ["Si", 0.8333, 0.8333, 0.1152], ["Si", 0.6667, 1.0, 0.1152], ["Si", 0.8333, 0.3333, 0.1152], ["Si", 0.0, 0.6667, 0.1152], ["Si", 0.0, 0.1667, 0.1152], ["C", 0.1667, 0.6667, 0.1296], ["C", 0.3333, 0.0, 0.1296], ["C", 0.1667, 0.1667, 0.1296], ["C", 0.3333, 0.5, 0.1296], ["C", 0.5, 0.8333, 0.1296], ["C", 0.5, 0.3333, 0.1296], ["C", 0.6667, 0.6667, 0.1296], ["C", 0.8333, 0.0, 0.1296], ["C", 0.6667, 0.1667, 0.1296], ["C", 0.8333, 0.5, 0.1296], ["C", 0.0, 0.8333, 0.1296], ["C", 0.0, 0.3333, 0.1296], ["Si", 0.1667, 0.6667, 0.1728], ["Si", 0.3333, 0.0, 0.1728], ["Si", 0.1667, 0.1667, 0.1728], ["Si", 0.3333, 0.5, 0.1728], ["Si", 0.5, 0.8333, 0.1728], ["Si", 0.5, 0.3333, 0.1728], ["Si", 0.6667, 0.6667, 0.1728], ["Si", 0.8333, 0.0, 0.1728], ["Si", 0.6667, 0.1667, 0.1728], ["Si", 0.8333, 0.5, 0.1728], ["Si", 0.0, 0.8333, 0.1728], ["Si", 0.0, 0.3333, 0.1728], ["C", 1.0, 0.5, 0.1871], ["C", 0.1667, 0.8333, 0.1871], ["C", 0.0, 0.0, 0.1871], ["C", 0.1667, 0.3333, 0.1871], ["C", 0.3333, 0.6667, 0.1871], ["C", 0.3333, 0.1667, 0.1871], ["C", 0.5, 0.5, 0.1871], ["C", 0.6667, 0.8333, 0.1871], ["C", 0.5, 1.0, 0.1871], ["C", 0.6667, 0.3333, 0.1871], ["C", 0.8333, 0.6667, 0.1871], ["C", 0.8333, 0.1667, 0.1871], ["Si", 1.0, 0.5, 0.2304], ["Si", 0.1667, 0.8333, 0.2304], ["Si", 0.0, 0.0, 0.2304], ["Si", 0.1667, 0.3333, 0.2304], ["Si", 0.3333, 0.6667, 0.2304], ["Si", 0.3333, 0.1667, 0.2304], ["Si", 0.5, 0.5, 0.2304], ["Si", 0.6667, 0.8333, 0.2304], ["Si", 0.5, 1.0, 0.2304], ["Si", 0.6667, 0.3333, 0.2304], ["Si", 0.8333, 0.6667, 0.2304], ["Si", 0.8333, 0.1667, 0.2304], ["C", 0.1667, 0.6667, 0.2448], ["C", 0.3333, 0.0, 0.2448], ["C", 0.1667, 0.1667, 0.2448], ["C", 0.3333, 0.5, 0.2448], ["C", 0.5, 0.8333, 0.2448], ["C", 0.5, 0.3333, 0.2448], ["C", 0.6667, 0.6667, 0.2448], ["C", 0.8333, 0.0, 0.2448], ["C", 0.6667, 0.1667, 0.2448], ["C", 0.8333, 0.5, 0.2448], ["C", 0.0, 0.8333, 0.2448], ["C", 0.0, 0.3333, 0.2448], ["H", 0.1667, 0.6667, 0.2693], ["H", 0.3333, 0.0, 0.2693], ["H", 0.1667, 0.1667, 0.2693], ["H", 0.3333, 0.5, 0.2693], ["H", 0.5, 0.8333, 0.2693], ["H", 0.5, 0.3333, 0.2693], ["H", 0.6667, 0.6667, 0.2693], ["H", 0.8333, 0.0, 0.2693], ["H", 0.6667, 0.1667, 0.2693], ["H", 0.8333, 0.5, 0.2693], ["H", 0.0, 0.8333, 0.2693], ["H", 0.0, 0.3333, 0.2693], ["O", 0.9456, 0.9297, 0.8529], ["O", 0.4547, 0.9429, 0.9053], ["Al", 0.5739, 0.4183, 0.7961], ["Zr", 0.9631, 0.7661, 0.8749], ["O", 0.4089, 0.9088, 0.7846], ["Al", 0.3336, 0.9713, 0.8834], ["O", 0.1791, 0.3303, 0.962], ["Zr", 0.3298, 0.2216, 0.7549], ["O", 0.3071, 0.3256, 0.7116], ["O", 0.3409, 0.4497, 0.8503], ["O", 0.9192, 0.2714, 0.8907], ["Zr", 0.403, 0.9971, 0.7022], ["O", 0.1254, 0.4937, 0.7272], ["O", 0.8178, 0.162, 0.6627], ["O", 0.1456, 0.0452, 0.718], ["O", 0.0072, 0.5092, 0.9625], ["O", 0.3305, 0.187, 0.6646], ["O", 0.5103, 0.2444, 0.779], ["O", 0.3131, 0.6488, 0.9613], ["Zr", 0.2258, 0.5367, 0.863], ["O", 0.0256, 0.4968, 0.8502], ["O", 0.332, 0.7131, 0.8396], ["O", 0.317, 0.3785, 0.9105], ["O", 0.9813, 0.4942, 0.6644], ["O", 0.8328, 0.789, 0.9092], ["Al", 0.1509, 0.1726, 0.6877], ["O", 0.2308, 0.5784, 0.9075], ["Al", 0.8607, 0.2402, 0.8092], ["Al", 0.395, 0.7505, 0.8027], ["Zr", 0.4071, 0.3274, 0.8698], ["O", 0.5403, 0.3436, 0.8333], ["O", 0.3475, 0.1356, 0.902], ["O", 0.8459, 0.6743, 0.6663], ["Al", 0.5725, 0.8717, 0.8992], ["O", 0.4469, 0.6266, 0.7198], ["O", 0.7807, 0.0165, 0.7482], ["O", 0.7132, 0.831, 0.9617], ["Zr", 0.6475, 0.6751, 0.6992], ["Zr", 0.5435, 0.1486, 0.8172], ["O", 0.6876, 0.2364, 0.9104], ["O", 0.4481, 0.1903, 0.7172], ["O", 0.1676, 0.8249, 0.9621], ["Zr", 0.8159, 0.4014, 0.8798], ["O", 0.6892, 0.1082, 0.7927], ["Al", 0.4806, 0.3352, 0.6885], ["Al", 0.1175, 0.5289, 0.7656], ["O", 0.8294, 0.576, 0.8527], ["O", 0.6651, 0.8214, 0.6668], ["Zr", 0.5035, 0.1526, 0.9364], ["O", 0.5216, 0.6889, 0.9125], ["Al", 0.2372, 0.8683, 0.7687], ["Zr", 0.1907, 0.1874, 0.933], ["Zr", 0.975, 0.0368, 0.746], ["O", 0.7946, 0.2995, 0.719], ["Zr", 0.8417, 0.6896, 0.757], ["Zr", 0.2583, 0.4956, 0.6972], ["Al", 0.6064, 0.9612, 0.7662], ["O", 0.8446, 0.1836, 0.9625], ["Zr", 0.7791, 0.1201, 0.7063], ["O", 0.2984, 0.595, 0.7783], ["Al", 0.3575, 0.5494, 0.9332], ["O", 0.5546, 0.9874, 0.7271], ["O", 0.656, 0.6695, 0.7486], ["O", 0.9461, 0.1518, 0.8261], ["O", 0.1864, 0.8508, 0.6649], ["O", 0.7641, 0.5367, 0.7907], ["O", 0.8062, 0.6349, 0.9622], ["O", 0.4887, 0.5189, 0.9608], ["O", 0.9732, 0.4082, 0.7899], ["O", 0.5036, 0.0099, 0.9637], ["O", 0.1599, 0.8309, 0.8935], ["Al", 0.8147, 0.1881, 0.9244], ["O", 0.6423, 0.4818, 0.7091], ["O", 0.6427, 0.3352, 0.6641], ["O", 0.864, 0.8356, 0.7168], ["O", 0.0621, 0.7964, 0.8303], ["O", 0.504, 0.0092, 0.6638], ["O", 0.9421, 0.6435, 0.7216], ["O", 0.4447, 0.4407, 0.7746], ["O", 0.2284, 0.8604, 0.7276], ["O", 0.556, 0.7864, 0.7832], ["O", 0.6366, 0.3181, 0.9632], ["O", 0.1311, 0.1815, 0.774], ["O", 0.9915, 0.1662, 0.7095], ["Zr", 0.6648, 0.6046, 0.9291], ["Zr", 0.8693, 0.0598, 0.8688], ["O", 0.0319, 0.0063, 0.6646], ["O", 0.9387, 0.5788, 0.9056], ["O", 0.6626, 0.9277, 0.863], ["O", 0.0972, 0.6851, 0.7772], ["O", 0.7483, 0.0011, 0.9161], ["Zr", 0.1245, 0.664, 0.9332], ["Al", 0.4718, 0.615, 0.7612], ["Al", 0.8615, 0.9377, 0.935], ["O", 0.0102, 0.013, 0.9622], ["O", 0.7564, 0.2814, 0.8363], ["O", 0.0105, 0.0775, 0.9077], ["O", 0.4962, 0.4969, 0.6654], ["O", 0.9437, 0.8774, 0.7782], ["Zr", 0.9596, 0.5854, 0.8175], ["O", 0.411, 0.0291, 0.8477], ["O", 0.6099, 0.4427, 0.8975], ["O", 0.237, 0.1578, 0.8443], ["Zr", 0.0904, 0.0299, 0.8169], ["Zr", 0.8238, 0.4643, 0.6939], ["Zr", 0.0426, 0.8382, 0.6965], ["O", 0.2386, 0.0242, 0.7815], ["O", 0.1648, 0.323, 0.6635], ["O", 0.3318, 0.1616, 0.9627], ["O", 0.3144, 0.6464, 0.6647]]}, "definitions": "The barrier for holes is the channel's valence edge less the insulator's, and that for electrons is the insulator's conduction edge less the channel's. By our own rule, the glass's valence edge passes over one filled level for every 20 anions, which in oxides usually puts it 0.2 to 0.7 eV under the highest, and with nitrogen can put it further. Its conduction edge passes over up to as many empty levels that are spread over fewer than ten atoms.", "run_times": ["r²SCAN and HSE06 on the channel's crystal (8 atoms): 8 s on 16 vCPUs (Intel Xeon).", "melt, quench and vibrations of the glass with PET-MAD, 6 runs (112 atoms): 2,454 to 3,212 s each on 4 vCPUs (AMD EPYC).", "r²SCAN relaxation of the glass in the DFT code, 6 runs (112 atoms): 98 to 473 s each on 16 vCPUs (AMD EPYC, Intel Xeon).", "levels of the glass in the DFT code, once with HSE06 and twice with dielectric-dependent PBE0, 6 runs (112 atoms): 279 to 484 s each on 16 vCPUs (AMD EPYC, Intel Xeon).", "melt and quench of the insulator on the channel with PET-MAD, 10 runs (278 atoms): 1,175 to 3,281 s each on 16 vCPUs (AMD EPYC, Intel Xeon).", "r²SCAN relaxation of the stack in the DFT code, 10 runs (374 atoms): 157 to 358 s each on 16 vCPUs (AMD EPYC, Intel Xeon)."]}